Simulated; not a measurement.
{"fragment": "Co(CH3CH(CH3)NC(CH2)NCH(CH3)CH3)", "formula": "CoC8H16N2", "face": "CoSi₂(110)", "about": "Part of a network of reactions for the thermal atomic layer deposition of CoSi2 on itself. The slab was cut from the crystal at rev-vdW-DF2's lattice (a = 5.349 Å), and is 7.6 Å thick, with its lowest 60% of atoms held and Co and Si outermost. In rev-vdW-DF2 its surface energy is 16% above that of the lowest face that was tried, (111), at chemical potentials midway between those of the film's equilibria with its two neighbouring solids. In rev-vdW-DF2's tests of this slab with Cl, CO and an adatom, a finer k-mesh than the energies' moved an energy of adsorption by up to 0.03 eV (1.8%), a wider cell (where the site was the same) by 0.02 eV (1.3%), and more held layers by 0.03 eV (1.8%), where the percentages are of those energies' mean size.", "method": "Plane-wave PAW DFT. rev-vdW-DF2 made the structures and vibrations, from starts that learned potentials proposed, and r²SCAN+rVV10, optB88-vdW and RPBE are single points on those structures. optB88-vdW is close kin to rev-vdW-DF2, so their agreement shows little, and RPBE has no dispersion, so it binds large fragments too weakly. A star marks what is adsorbed. Each fragment is alone in its cell on a clean face, where a film that grows is crowded and rough. Energies are electronic, with no zero-point energy unless they say so. The slab is Co40Si80, with its lowest 72 atoms held, in a cell of 1.62 nm² by 25 Å, with a dipole correction. Its k-mesh is 2×2 shifted for structures and 2×2 shifted for energies, which are extrapolated from a Gaussian smearing of 0.2 eV. Each energy had a search for lower electronic states. rev-vdW-DF2's also tested for a magnet, and the other methods have spin only where it found one. Free molecules and solids were relaxed in rev-vdW-DF2 too, in cells and meshes of their own, and each method has one cutoff for them and the slab. Atoms count as bonded within 1.22 times the sum of their covalent radii plus 0.1 Å, and hollows of different stacking aren't told apart. Wavenumbers are with the slab held still, so by the reduced mass the stretch of a bond to one of its atoms is too low, by up to about half where that atom is much the lighter.", "search": "The learned potential PET-MAD relaxed 112 starts, which were made by docking it at random sites. It then tried 96 changes to the lowest. Another learned potential relaxed 144 more starts. DFT relaxed 4 of the proposed structures.", "known_errors": ["Against 9 binding energies of H, O and small molecules on Ru, Rh and Ir, derived from measurements, the mean absolute error was 0.33 eV (29% of the mean size) in rev-vdW-DF2, 0.49 (43%) in r²SCAN+rVV10, 0.33 (29%) in optB88-vdW and 0.29 (25%) in RPBE. In rev-vdW-DF2, all of them were too strong. RPBE's error is mostly that of NH₃ and two alkanes, which it binds too weakly or not at all. In rev-vdW-DF2, 7 differences between them of over 0.2 eV (0.61 on average) were 25% off, and 100% had the right sign. So rev-vdW-DF2 missed our pass mark (0.2 eV and 25%, with differences under 50% off and 85% right in sign). Trends between faces are barely tested. No measured case had a halogen, a precursor or a large ligand, or was on Mo or a compound.", "In all 26 whole reactions that were checked against tabulated enthalpies (of metal halides, carbonyls and RuO₄), all four methods put the way from the gaseous precursor to the film too far uphill, by a mean 1.6 to 1.9 eV a molecule (47% to 57% of the mean size). Their spread doesn't show this error, and how it's shared among the steps is unknown.", "A random 75 early fragments were searched again, about three times as hard and from another seed. In rev-vdW-DF2 that found a state over 0.1 eV lower (3% of a mean formation energy) in 6 of them, by at most 0.8 eV. The larger ones among them had had about 50 to 65 starts on PET-MAD, where later ones have 112."], "first_starts_that_became_something_else_on_PET-MAD": {"Co* + CH3CH(CH3)NC(CH2)NCH(CH3)CH3*": 4, "CoH(CH3CH(CH3)NC(CH)NCH(CH3)CH3)*": 2, "Co(CH3CH(CH3)NCNCH(CH3)CH3)* + CH* + H*": 1}, "formation_energy_eV": {"reaction": "Co(solid) + 8 CH4(g) + 2 NH3(g) → Co(CH3CH(CH3)NC(CH2)NCH(CH3)CH3)* + 11 H2(g)", "rev-vdW-DF2": 5.0, "r²SCAN+rVV10": 5.85, "optB88-vdW": 4.96, "RPBE": 8.6, "range": "3.64 eV, 60% of their mean size (0.89 eV without RPBE)", "signs": "agree"}, "in_rev-vdW-DF2": {"bonded": "Co to 4 Co and 5 Si; N to 1 Co and 1 Si; N to 1 Si", "bonds_to_the_slab_Å": {"Co1–Si(s)": [2.23, 2.27, 2.44, 2.48, 2.69], "Co1–Co(s)": [2.54, 2.66, 2.68, 2.77], "N6–Si(s)": [1.81], "N6–Co(s)": [2.16], "N17–Si(s)": [1.78]}, "own_bonds_Å": {"Co1–C2": 2.09, "Co1–C5": 2.03, "C2–C5": 1.41, "C5–N6": 1.46, "N6–C7": 1.51, "C7–C9": 1.52, "C7–C13": 1.53, "C5–N17": 1.43, "N17–C18": 1.48, "C18–C20": 1.53, "C18–C24": 1.53}, "bader_charge_e": -1.6, "bader_charges_e": {"Co1": -0.11, "C2": -0.11, "C5": 0.51, "N6": -1.31, "C7": 0.3, "C9": 0.02, "C13": 0.01, "N17": -1.38, "C18": 0.35, "C20": 0.01, "C24": 0.02}, "work_function_eV": {"clean": 5.1, "with_it": 4.26}, "d_band_centre_of_the_bonded_atoms_when_clean_eV": -1.31, "largest_move_of_a_slab_atom_Å": 0.33, "poses_and_their_eV_above_it_on_the_structures_mesh": [["Co to 4 Co and 5 Si; N to 1 Co and 1 Si; N to 1 Si", 0.0], ["Co to 4 Co and 5 Si; N to 1 Co and 1 Si; N to 1 Si", 0.1], ["Co to 3 Co and 6 Si; N to 1 Co; N to 2 Si", 0.17], ["Co to 3 Co and 5 Si; C to 1 Co; N to 2 Si", 0.43]], "structure_Å": "Co1 0.00 0.00 0.09; C2 0.18 0.19 2.16; H3 1.13 -0.17 2.55; H4 -0.11 1.19 2.50; C5 -0.81 -0.74 1.79; N6 -2.19 -0.29 1.59; C7 -3.10 -0.13 2.78; H8 -4.03 0.27 2.34; C9 -2.57 0.90 3.76; H10 -1.65 0.56 4.26; H11 -2.36 1.86 3.25; H12 -3.33 1.09 4.53; C13 -3.46 -1.45 3.45; H14 -3.79 -2.20 2.71; H15 -2.63 -1.87 4.03; H16 -4.30 -1.28 4.14; N17 -0.61 -2.15 1.85; C18 -0.27 -2.80 3.14; H19 -0.70 -2.14 3.92; C20 1.24 -2.92 3.42; H21 1.39 -3.28 4.45; H22 1.71 -3.64 2.73; H23 1.76 -1.96 3.32; C24 -0.93 -4.17 3.23; H25 -2.02 -4.11 3.06; H26 -0.74 -4.63 4.20; H27 -0.51 -4.84 2.45; Co(s) 0.84 1.31 -1.91; Co(s) -1.33 -1.73 -1.61; Si(s) 0.88 -1.02 -1.94; Si(s) -1.38 0.57 -1.89; Co(s) 1.96 -1.79 -0.11; Co(s) -2.37 1.26 0.09; Si(s) -0.26 2.25 -0.10; Si(s) 2.16 0.54 -0.09; Si(s) -0.20 -2.68 0.20; Si(s) -2.73 -1.06 0.03"}, "run_times": ["a search for a fragment's poses with the learned potential PET-MAD (147 atoms): 2,563 s on 16 vCPUs (Intel Xeon).", "relaxations with a learned potential, and not DFT (147 atoms): 39 s on one shared H100.", "rev-vdW-DF2 relaxation of a slab, 5 runs (120 to 147 atoms): 55 to 814 s each on 16 vCPUs (AMD EPYC, Intel Xeon).", "rev-vdW-DF2 single point on a slab, with a search for lower electronic states, 3 runs (120 to 147 atoms): 35 to 543 s each on 16 vCPUs (AMD EPYC, Intel Xeon).", "r²SCAN+rVV10 single point on a slab, with a search for lower electronic states, 2 runs (120 to 147 atoms): 339 to 365 s each on 16 vCPUs (Intel Xeon).", "optB88-vdW single point on a slab, with a search for lower electronic states, 2 runs (120 to 147 atoms): 44 to 182 s each on 16 vCPUs (AMD EPYC, Intel Xeon).", "RPBE single point on a slab, with a search for lower electronic states, 2 runs (120 to 147 atoms): 39 to 92 s each on 16 vCPUs (Intel Xeon).", "rev-vdW-DF2 force constants of an adsorbate by finite differences in the DFT code, 5 runs (147 atoms): 778 to 2,746 s each on 16 vCPUs (AMD EPYC, Intel Xeon)."]}